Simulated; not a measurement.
{"material": "amorphous Ge₄₃Si₂₀Se₃₇", "nominal_atomic_percent": {"Ge": 43.0, "Se": 37.0, "Si": 20.0}, "how_its_cells_were_made": "A learned potential (a NEP) cooled 6 melts of about 100 atoms (starting temperature 1200 K) at 0.7 K/ps, under 0.3 GPa, and another, PET-MAD, annealed them. VASP, in r²SCAN+rVV10 without spin, then relaxed each glass's atoms and volume at 0 K. The melts were cooled under a load, which was chosen to bring six trial glasses near their measured densities. So fast a quench leaves more disorder than a real glass has, and the composition may really crystallise or unmix.", "cell": "Number 6 of 6. One cell's values scatter about the glass's.", "atoms_in_the_cell": {"Ge": 43, "Se": 37, "Si": 20}, "structure": {"method": "A learned potential's quench, last relaxed in r²SCAN+rVV10 by our DFT code.", "cubic_cell_side_angstrom": 13.771, "positions_angstrom": {"Ge": [[5.73, 5.99, 3.09], [13.27, 4.26, 11.36], [12.63, 6.46, 1.38], [10.52, 1.36, 12.47], [11.45, 4.19, 5.57], [7.97, 5.4, 11.8], [10.35, 3.56, 9.26], [7.27, 7.39, 10.53], [3.53, 6.9, 3.04], [9.55, 3.34, 6.89], [11.27, 13.69, 5.86], [0.66, 4.73, 3.93], [2.67, 3.27, 0.72], [4.17, 5.4, 8.9], [6.19, 3.87, 8.56], [5.09, 3.31, 0.54], [11.81, 6.69, 5.7], [3.79, 7.63, 5.45], [3.46, 4.18, 10.91], [1.65, 4.5, 12.52], [7.18, 3.28, 10.76], [2.5, 6.17, 7.1], [12.44, 3.34, 3.39], [4.05, 9.4, 10.97], [10.3, 5.16, 11.14], [5.94, 13.4, 6.79], [8.34, 6.26, 0.35], [11.4, 3.62, 12.81], [13.42, 1.02, 3.26], [3.99, 3.09, 5.8], [7.56, 4.82, 6.75], [5.2, 8.69, 13.06], [11.21, 10.94, 2.66], [11.71, 11.25, 6.22], [13.3, 3.1, 6.9], [13.3, 6.89, 3.75], [11.32, 13.5, 3.25], [9.77, 0.37, 0.9], [0.55, 8.82, 4.89], [5.08, 1.79, 7.66], [2.1, 5.21, 2.06], [6.02, 4.35, 4.86], [1.7, 4.1, 6.13]], "Se": [[9.63, 10.23, 5.68], [9.07, 7.67, 3.29], [11.88, 10.06, 11.43], [12.66, 2.82, 9.34], [5.11, 7.71, 9.3], [4.65, 6.35, 12.99], [2.63, 9.75, 5.34], [2.2, 0.14, 12.41], [13.42, 0.73, 6.61], [5.67, 12.66, 11.62], [7.73, 1.44, 0.13], [3.33, 2.17, 3.72], [2.13, 2.68, 9.42], [6.61, 8.62, 5.98], [11.19, 8.14, 0.53], [9.2, 4.35, 1.71], [12.67, 10.07, 8.06], [8.7, 0.11, 9.06], [7.39, 9.15, 12.16], [2.32, 9.97, 1.11], [8.9, 8.06, 8.88], [9.44, 11.89, 13.69], [0.86, 7.14, 8.54], [12.09, 13.64, 11.41], [7.99, 13.34, 5.58], [7.16, 2.45, 3.92], [13.26, 11.0, 4.33], [2.69, 12.59, 9.03], [1.7, 9.14, 11.17], [5.73, 13.38, 2.15], [13.39, 1.25, 0.77], [12.3, 6.42, 10.87], [12.99, 11.5, 0.7], [4.06, 12.65, 5.48], [6.12, 11.37, 8.15], [2.16, 13.07, 2.34], [5.9, 9.85, 2.76]], "Si": [[9.13, 1.87, 10.48], [1.86, 0.99, 0.73], [6.14, 5.42, 0.8], [3.59, 0.94, 9.35], [1.3, 8.56, 13.37], [5.19, 2.78, 12.0], [9.82, 7.94, 5.43], [3.97, 0.01, 3.53], [4.27, 0.69, 11.56], [4.23, 8.74, 1.58], [6.85, 7.98, 3.77], [0.99, 6.32, 0.24], [8.17, 7.19, 6.9], [4.61, 11.59, 9.85], [6.33, 1.78, 1.87], [9.32, 0.85, 6.96], [13.32, 8.15, 6.97], [12.83, 9.4, 13.41], [11.42, 4.38, 1.37], [11.46, 11.9, 12.7]]}}, "density": {"method": "The volume that VASP's r²SCAN+rVV10 gave after the learned potential's quench.", "known_error": "It was about 4% under the measured density in 32 chalcogenide glasses and films.", "g_per_cm3": 4.2}, "thermal_conductivity": {"method": "Calculated by the harmonic theory of Allen and Feldman, in r²SCAN+rVV10 without spin, by our plane-wave PAW DFT code. That relaxed the cell's atoms again at its volume, to 0.003 eV/Å, and found its force constants by perturbation theory, at 300 eV and Γ. They were interpolated to 4×4×4 wavevectors, with the long-ranged forces of the Born charges. A mode's diffusivity sums its couplings to the others by the heat flux, and we gave that sum's delta function a Gaussian's standard deviation of 0.55 meV, which is four spacings of the lower half of the modes. The modes have Bose–Einstein statistics, and the structure is frozen at every temperature. Anharmonicity, the long free paths of sound waves, any electrons' heat and a film's interfaces are left out.", "known_error": "It usually reads low, and it failed its check on changes. For about 35 chalcogenide glasses and films at room temperature, it gave a median of about 0.75 of the measured value, and 0.6 to 1.15 for eight in ten. Most bulk selenides read about 0.7, as did Ge₂Sb₂Te₅, the best-measured film, while one laboratory's films and two Te-rich glasses mostly read high. It followed the changes among bulk Ge–Ga–Se glasses, but among like tellurides it did worse than assuming none. Other temperatures are unchecked, and many such glasses soften or crystallise below 600 K.", "at_300_k_w_per_m_k": 0.228, "along_x_y_and_z_at_300_k_w_per_m_k": [0.222, 0.216, 0.245], "by_temperature_w_per_m_k": {"100 K": 0.194, "150 K": 0.213, "200 K": 0.221, "250 K": 0.225, "300 K": 0.228, "400 K": 0.23, "500 K": 0.232, "600 K": 0.232}}, "dielectric_response": {"method": "Perturbation theory in r²SCAN+rVV10 by our DFT code, on one shifted k-point, with the ions' part from the harmonic modes at Γ. One soft mode can dominate that part in a cell.", "known_error": "These weren't checked against measurements, and defect levels in a quenched cell's gap can inflate them. In 99 chalcogenide cells the electronic constant was a median 6% above that of a method in VASP, and the static one 9%. In this cell, the program warned that the k-points may be too few for this response.", "electronic_dielectric_constant": 11.6, "static_dielectric_constant": 15.1, "mean_born_charges_e": {"Ge": 0.71, "Se": -1.67, "Si": 1.56}}, "run_times": ["r²SCAN+rVV10 relaxation, perturbation theory with a field and Allen–Feldman sums in our DFT code (100 atoms): 819 s on 16 vCPUs (AMD EPYC)."]}